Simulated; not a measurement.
{"formula": "Cs3Cu2MnCl9", "space_group": "P-3m1", "property": "electric field gradients and quadrupole couplings", "method": {"name": "r²SCAN+U+rVV10 (U = 3 eV on Cu and 1.7 eV on Mn)", "program": "dft", "known_error": "In our tests on 74 crystals, none a known magnet or with a U, 83 quadrupole couplings lay typically 10% from the measured ones, but small ones can be far off, and in four salts with nearly degenerate d orbitals Fe's Mössbauer splittings were mostly 1.6 to 3 times too large."}, "notes": ["The gradients are for atoms at rest. Vzz is the tensor's principal value of largest size. A coupling is the size of eQVzz/h, for the isotope's tabulated quadrupole moment Q (Stone, IAEA, INDC(NDS)-0833, 2021). A site's number counts its element's sites in the structure's order.", "The gradients are those of the magnetic state, whose order, uneven filling of the orbitals or slight distortion can give a site a gradient or an asymmetry that the structure's symmetry forbids. Where it makes a site's atoms differ, the largest is given. An NQR line leaves out the hyperfine field of that order, which would split it.", "The remaining notes are on the crystal's structure and ground state.", "r²SCAN+U+rVV10 can choose the wrong magnetic order, or give one to a crystal that really has none."], "caution": "Some of these results are doubtful; see the notes after them.", "structure": {"cell": {"a": 7.004, "c": 8.58}, "sites": [["Cs", "1a", 0, 0, 0], ["Cs", "2d", "1/3", "2/3", 0.3306], ["Cu", "2d", "1/3", "2/3", 0.8409], ["Mn", "1b", 0, 0, 0.5], ["Cl", "3e", 0.5, 0, 0], ["Cl", "6i", 0.1674, 0.8326, 0.6669]], "relaxed_in": "r²SCAN+U+rVV10 (U = 3 eV on Cu and 1.7 eV on Mn)", "starting_structure": "a calculated one from the Alexandria database"}, "values": {"sites": {"Cs1": {"Vzz_1e21_V_per_m2": 0.91, "asymmetry": 0.0, "isotope": "133Cs", "quadrupole_coupling_size_MHz": 0.076, "highest_NQR_line_MHz": 0.016}, "Cs2": {"Vzz_1e21_V_per_m2": -0.42, "asymmetry": 0.0, "isotope": "133Cs", "quadrupole_coupling_size_MHz": 0.035, "highest_NQR_line_MHz": 0.007}, "Cu": {"Vzz_1e21_V_per_m2": 0.05, "asymmetry": 0.0, "Vzz_axis": "along c", "isotope": "63Cu", "quadrupole_coupling_size_MHz": 0.278, "highest_NQR_line_MHz": 0.139}, "Mn": {"Vzz_1e21_V_per_m2": -0.01}, "Cl1": {"Vzz_1e21_V_per_m2": 19.3, "asymmetry": 0.0, "isotope": "35Cl", "quadrupole_coupling_size_MHz": 38.1, "highest_NQR_line_MHz": 19.0}, "Cl2": {"Vzz_1e21_V_per_m2": 16.5, "asymmetry": 0.0, "isotope": "35Cl", "quadrupole_coupling_size_MHz": 32.7, "highest_NQR_line_MHz": 16.3}}}, "ground_state": {"method": "r²SCAN+U+rVV10", "program": "dft", "energy_above_hull_meV_per_atom": 41, "magnetic_order": "ferrimagnetic"}, "notes_on_the_results": {"notes": ["At Cu, a coarser mesh of k-points changes the gradient by 32%.", "By Löwdin's projections, Cu's d orbitals hold 9.58 electrons, and dxy + dx²−y² − (dxz + dyz)/2 − dz² is 0.00, with z along the axis of Vzz. These counts move charge from anions to cations, so they compare only between sites with like neighbours, and to about 0.03 electron. A positive imbalance makes Vzz more positive, but uneven p orbitals, which aren't counted, often outweigh it.", "At Cs1, Cs2, Mn, Cl1 and Cl2, a coarser mesh of k-points may change the gradient by up to a quarter, or by 0.04 × 10²¹ V/m² where it is small.", "At Mn the asymmetry comes out as 0.00, and 55Mn's coupling and highest NQR line as 0.051 and 0.015 MHz. Only Vzz is given as a value, and it shows only that the gradient is near zero, since in a metal so small a one may be mostly the k-mesh's noise.", "The remaining notes are on the crystal's structure and ground state.", "The crystal's relaxation moved far from the starting structure.", "The electrons with a U may settle in several states, and this is the lowest that a search found in this cell.", "The ground state's Fermi level lies about 1.0 eV below a gap of about 2.3 eV, with 2 holes between them for every 15 atoms.", "The crystal comes out as a metal with its U, which suits insulators: a U favours moments, and an order of charges or orbitals that would open a gap can be missed."]}, "run_times": {"this_property": ["r²SCAN+U+rVV10 single point with electric field gradients, 2 runs (15 atoms, spin-polarised): 56 s (288 k-points) and 87 s (486 k-points) on 16 vCPUs (Intel Xeon).", "r²SCAN+U+rVV10 single point (15 atoms, 384 k-points, spin-polarised): 26 s on 16 vCPUs (AMD EPYC).", "Together these used 45 vCPU-minutes."]}}